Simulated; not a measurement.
{"formula": "La2YMg5", "space_group": "I4/mmm", "property": "electric field gradients and quadrupole couplings", "method": {"name": "r²SCAN", "program": "dft", "known_error": "In our tests on 74 crystals, none a known magnet or with a U, 83 quadrupole couplings lay typically 10% from the measured ones, but small ones can be far off, and in four salts with nearly degenerate d orbitals Fe's Mössbauer splittings were mostly 1.6 to 3 times too large."}, "notes": ["The gradients are for atoms at rest. Vzz is the tensor's principal value of largest size. A coupling is the size of eQVzz/h, for the isotope's tabulated quadrupole moment Q (Stone, IAEA, INDC(NDS)-0833, 2021). A site's number counts its element's sites in the structure's order.", "The gradients are those of the magnetic state, whose order, uneven filling of the orbitals or slight distortion can give a site a gradient or an asymmetry that the structure's symmetry forbids. Where it makes a site's atoms differ, the largest is given. An NQR line leaves out the hyperfine field of that order, which would split it."], "caution": "Some of these results are doubtful; see the notes after them.", "structure": {"cell": {"a": 5.203, "c": 16.545}, "sites": [["La", "4e", 0, 0, 0.2615], ["Y", "2a", 0, 0, 0], ["Mg", "2b", 0, 0, 0.5], ["Mg", "8g", 0, 0.5, 0.1113]], "relaxed_in": "r²SCAN", "starting_structure": "a calculated one from the Alexandria database"}, "values": {"sites": {"La": {"Vzz_1e21_V_per_m2": -8.5, "asymmetry": 0.0, "Vzz_axis": "along c", "isotope": "139La", "quadrupole_coupling_size_MHz": 42.3, "highest_NQR_line_MHz": 9.07}, "Y": {"Vzz_1e21_V_per_m2": -1.07, "asymmetry": 0.0}, "Mg1": {"Vzz_1e21_V_per_m2": 0.42, "asymmetry": 0.0, "isotope": "25Mg", "quadrupole_coupling_size_MHz": 2.01, "highest_NQR_line_MHz": 0.604}, "Mg2": {"Vzz_1e21_V_per_m2": 0.46, "asymmetry": 0.15, "isotope": "25Mg", "quadrupole_coupling_size_MHz": 2.22, "highest_NQR_line_MHz": 0.664}}}, "ground_state": {"method": "r²SCAN", "program": "dft", "energy_above_hull_meV_per_atom": 46, "magnetic_order": "ferromagnetic", "kind_of_order_is_decided_in_this_method": false}, "notes_on_the_results": {"notes": ["At Y, Mg1 and Mg2, a coarser mesh of k-points may change the gradient by up to a quarter, or by 0.04 × 10²¹ V/m² where it is small.", "The remaining notes are on the crystal's structure and ground state.", "The magnetic order is undecided, since the lowest states are too close to rank with confidence. DFT often gives a metal weak moments that the real one lacks, so this one's may not be real."]}, "run_times": {"this_property": ["r²SCAN single point with electric field gradients, 2 runs (8 atoms, spin-polarised): 27 s (864 k-points) and 46 s (1,944 k-points) on 16 vCPUs (AMD EPYC)."]}}